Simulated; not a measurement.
{"formula": "Mg6TiO8", "space_group": "Fm-3m", "property": "band gap's change with temperature", "method": {"name": "the non-adiabatic theory of Allen, Heine and Cardona, with r²SCAN's electrons and harmonic phonons from displaced atoms in a supercell, and a learned potential's thermal expansion", "program": "VASP 6.6.1, with our DFT code for the Born charges, the electronic permittivity and the expansion's effect on the gap; UPET 0.3.1 for the learned potentials; phonopy 4.13.0 to test the phonons; and our own scripts for the force constants, the longest polar waves, Fröhlich's estimate and the expansion", "known_error": "In our tests on tetrahedral group IV, III–V and II–VI semiconductors, 12 slopes near 300 K were typically 12% off measurement, mostly too gentle, and 15 zero-point shifts 40% off (most against the values in Miglio et al., arXiv:2011.12765), mostly too large in size, but other crystals may err far more: in LiH the method missed nearly all of the gap's measured fall from 0 to 300 K."}, "notes": ["Each shift, and each change of the cell, is from the static crystal, whose atoms are at rest. A band edge's shift is positive upward in energy. The edges' wave vectors are the ground state's, and a real or warm crystal may order its valleys otherwise. Excitons, spin–orbit coupling and the phonons' anharmonicity are left out.", "The thermal expansion is by the quasi-harmonic approximation to first order, in the learned potential PET-OMAD, on a structure that the potential relaxed and DFT didn't. Its strains are put on the cell that is given, and DFT gives their effect on the gap.", "Such potentials' expansions are typically 10 to 20% off measurement, and sometimes far more.", "The phonons were calculated in one supercell, of 120 atoms and with one wave vector for its electrons, and interpolated to a mesh of 12×12×12, with a correction for longer polar waves.", "A broadening of the levels by 20 meV leaves the polar phonons' part of the slope unsure by about 20%, and usually too steep.", "Fröhlich's binding, αħω, is what the field of the polar phonons alone would give a carrier at its band edge, and is only for comparison. Its mass is the square of the mean of √m over directions and over the edge's bands, a polar phonon's energy from the edge.", "A band edge's k is in the reciprocal vectors of the cell that is given.", "The gap at 300 K is the ground state's gap plus the shift, so it has that gap's error.", "The remaining notes are on the crystal's structure and ground state.", "In a wide-gap oxide of Ti, V, Nb, Ta, Mo or W, the gap in r²SCAN is typically 0 to 15% below the measured edge of absorption, by our tests."], "caution": "Some of these results are doubtful; see the notes after them.", "structure": {"cell": {"a": 8.427}, "sites": [["Mg", "24d", 0, 0.25, 0.25], ["Ti", "4a", 0, 0, 0], ["O", "8c", 0.25, 0.25, 0.25], ["O", "24e", 0.2319, 0, 0]], "relaxed_in": "r²SCAN", "starting_structure": "a calculated one, made by putting other elements into a structure from the Materials Project or the Crystallography Open Database and relaxing it with the learned potential PET-OMat"}, "values": {"slope_at_300_K_meV_per_K": -0.56, "zero_point_shift_meV": -848, "shift_at_300_K_meV": -908, "change_from_0_to_300_K_meV": -60, "band_gap_at_300_K_in_r²SCAN_eV": 3.23, "by_vibrations_at_a_fixed_lattice": {"slope_at_300_K_meV_per_K": -0.53, "zero_point_shift_meV": -840, "shift_at_300_K_meV": -896}, "by_thermal_expansion": {"slope_at_300_K_meV_per_K": -0.03, "zero_point_shift_meV": -8, "shift_at_300_K_meV": -12}, "valence_edge_at_a_fixed_lattice": {"at": "a point near k = (0.24, 0.24, 0.05)", "slope_at_300_K_meV_per_K": 0.24, "zero_point_shift_meV": 367, "shift_at_300_K_meV": 395}, "conduction_edge_at_a_fixed_lattice": {"at": "X", "slope_at_300_K_meV_per_K": -0.3, "zero_point_shift_meV": -473, "shift_at_300_K_meV": -501}, "frohlich_coupling": {"hole": 6.5, "electron": 5.8}, "frohlich_binding_meV": {"hole": 555, "electron": 498}, "frohlich_mass_m_e": {"hole": 5.6, "electron": 4.5}, "mean_electronic_permittivity": 3.3, "mean_static_permittivity": 11.8, "mean_polar_phonon_meV": 85, "mean_phonon_meV": 49, "rms_displacement_along_one_axis_pm": {"O": {"0 K": 5.1, "300 K": 6.4}, "Mg": {"0 K": 4.9, "300 K": 6.8}, "Ti": {"0 K": 3.7, "300 K": 5.6}}, "volume_change_in_a_learned_potential_percent": {"0 K": 1.16, "300 K": 1.69}}, "ground_state": {"method": "r²SCAN", "program": "our DFT code", "energy_above_hull_meV_per_atom": 32, "band_gap_eV": 4.13, "magnetic_order": "none"}, "notes_on_the_results": {"notes": ["A second learned potential, PET-MAD, gives its own expansion, likewise of a structure that it relaxed, which moves the gap by −9 meV at 0 K and −13 meV at 300 K, with a slope of −0.026 meV/K.", "Halving that mesh moves the shifts at 0 and 300 K by 3 and 6 meV, and the slope by 0.04 meV/K.", "A hole couples so strongly that it may well trap itself, which this theory leaves out.", "An electron couples so strongly that it may well trap itself, which this theory leaves out.", "The valence edge's shift was taken 0.11 Å⁻¹ from it, at the nearest point that the sums' meshes hold, which makes it less sure.", "In VASP's runs for the vibrations, the gap between the wave vectors of the ground state's edges is 4.15 eV before any shift."]}, "run_times": {"this_property": ["Our DFT code, r²SCAN single point, 8 runs (15 atoms): from 5 s (4×4×4 k-mesh) to 8 s (7×7×7 k-mesh) on 4 vCPUs (AMD EPYC), summing to 55 s.", "Our DFT code, r²SCAN DFPT permittivity and Born charges with their ground state (15 atoms, 4×4×4 k-mesh, further k-points of its own for the field's response): 9 s on 4 vCPUs (AMD EPYC).", "The learned potential PET-OMAD, relaxation, and quasi-harmonic phonons in supercells (15-atom unit cell): 63 s on 4 vCPUs (AMD EPYC).", "Our DFT code, r²SCAN single point with band energies, 7 runs (15 atoms, 4×4×4 k-mesh, bands at 25 k-points): 7 to 11 s each on 4 vCPUs (AMD EPYC), summing to 54 s.", "The learned potential PET-MAD, relaxation, and quasi-harmonic phonons in supercells (15-atom unit cell): 80 s on 4 vCPUs (AMD EPYC).", "Our DFT code, r²SCAN single point with band energies (15 atoms, 4×4×4 k-mesh, bands at 1 k-point): 6 s on 4 vCPUs (AMD EPYC)."]}}